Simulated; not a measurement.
{"property": "formation energy and charge levels of a defect in a 2D semiconductor or insulator", "host": "monolayer MoS₂ (2H)", "formula": "MoS2", "defect": "Ir on a site of Mo", "symbol": "Ir_Mo", "series": ["Atoms on a site of Mo, in monolayer MoS₂, with what is put in changing", "Monolayers with Ir on the site of a cation, with the host changing"], "method": "Plane-wave PAW DFT in our DFT code, on a free-standing monolayer that repeats only in its plane, with no symmetry and no vibrations. r²SCAN+rVV10 made 83 rough relaxations in a cell of 48 sites at one k-point, from different sites, remade bonds, random moves and net spins, and from the lowest neutral shapes among 120 relaxations in the learned potential PET-MAD and in another. r²SCAN+rVV10 relaxed the lowest few at each charge in the main cell of 108 sites at Γ, and HSE06, which has no dispersion here, relaxed the lowest few of those, and each charge's shape at the next. r²SCAN+rVV10 also tried HSE06's lowest. rev-vdW-DF2 relaxed only r²SCAN+rVV10's lowest, or failing that HSE06's. Each of these three functionals has its own lattice, which is held. Forces were brought under 0.025 eV/Å. The charges from −2 to +2 were tried. The screened hybrid is a single point on HSE06's structure. It is r²SCAN with a share of exact exchange that follows the sheet's calculated screening, from 6% at short range to 100% at long range. Spin–orbit coupling is only in the values that name it, which are single points with any moment along the normal. Each listed charge's lowest state in the main cell was tested by our DFT code's search for lower electronic states. A charged cell is corrected to a lone defect by our own form of the dielectric-slab correction (after Komsa and others, Phys. Rev. X 4, 031044), with r²SCAN+rVV10's static polarisabilities and the far atoms' potentials.", "lab_check_and_known_error": "This kind missed its lab check for levels, sites and ionisation energies, and passed it for the type of doping. The levels were measured by tunnelling in Mo and W dichalcogenides on substrates, while these sheets are free, and are themselves uncertain by 0.1 to 0.35 eV. With spin–orbit shifts added, HSE06's one-electron levels missed 21 measured depths by 0.30 eV on average (14% of the gap, against a mark of 10%), mostly by being shallower, and ordered 87% of clearly different pairs rightly. Its charge transition levels missed 12 by 0.29 eV (15%), the screened hybrid's by 0.27 (14%), and both ordered only 55% rightly. HSE06 had the measured type of doping in 24 of 26 cases, and the site, shape or spin in 10 of 14, some of them measured on thicker crystals, and two hosts' ionisation energies missed by 3% on average. Before doubtful measurements were set aside those were 25 of 29, 10 of 15 and, for three hosts, 6%. No formation energy was checked against a measurement. In r²SCAN+rVV10, and mostly in Mo and W dichalcogenides, a cell about twice as large moved formation energies and levels by 0.02 eV on average (under 1% of the mean energy or gap), though a shallow carrier's can move by 0.2. In that functional VASP repeated 49 formation energies to 0.02 eV on average (0.7% of their mean size), and 99 levels to under 0.01 eV (0.3% of the gap). In 59 cases from across this kind, a search with three times the starts found an HSE06 state that was over 0.1 eV lower (4% of a typical gap) at 10 of 195 charges, by up to 0.85 eV, though at none in a Mo or W dichalcogenide.", "definitions": "A defect counts as named while its guests stay near their sites and no other atom leaves its own by most of a bond. Other defects of the same atoms, such as swaps, weren't searched in full. Charge transition levels are thermodynamic, between the lowest shapes and spins found at each charge, and include the weakly screened energy of charging a sheet in vacuum. Of the band gaps, only the screened hybrid's and G₀W₀'s have that energy too, so a level just beyond another method's edge (a negative depth) can be inside a free sheet's gap. The screened hybrid's depths can be a few tenths of an eV too large, as its gap is mostly wider than G₀W₀'s and lacks spin–orbit coupling. A substrate or a dielectric would narrow the gap, and make donors and acceptors shallower. A carrier spreads over the cell if its mean weight on the outer half of the atoms is over 60% of that on all. A charge that is only such a carrier isn't counted, and a method that doesn't hold a charge has no value for its levels. A defect that is positive at mid-gap acts as a donor, and one that is negative as an acceptor, while a neutral one may still be a deep trap. There two charges are given where a level lies within 0.1 eV, and a neutral defect's spread carrier counts as given up. The screening length is 2π times the in-plane polarisability. One-electron levels are Kohn–Sham eigenvalues above that method's valence band, aligned by the far atoms with no charge correction. They're among the ten bands on either side of the last filled one, less those that spread over the cell. Without spin or spin–orbit coupling each holds two electrons. HSE06's solid reservoirs have r²SCAN+rVV10's cells, which are scaled to its own minimum unless they hold layers, chains or molecules. In a limit that is rich in one of the host's elements, the monolayer sets the other's, and no further compound is considered. A method in which the monolayer is unstable against its elements has no such limits. Heights count from the bent sheet, and nearest atoms are in Å from the defect's middle, with z along the normal. Moments are Hirshfeld's. A small v is a vacancy.", "notes": ["HSE06 suits metals poorly, so its formation energies that rest on metallic Ir are less sure, though the levels don't rest on that. In HSE06, r²SCAN+rVV10 and rev-vdW-DF2 that metal has a cohesion of about 6.4, 7.6 and 7.7 eV an atom.", "In HSE06 the level to the charge -2 lies well inside the conduction band, and isn't listed."], "host_values": {"lattice_constants_Å": {"HSE06": [3.15], "r²SCAN+rVV10": [3.172], "rev-vdW-DF2": [3.17]}, "bonds_in_HSE06_Å": {"Mo–S": [2.39]}, "band_gap_eV": {"HSE06": 2.22, "screened hybrid": 2.75, "r²SCAN+rVV10": 1.77, "rev-vdW-DF2": 1.73, "r²SCAN+rVV10 with spin–orbit coupling": 1.73, "G₀W₀ from r²SCAN, on HSE06's structure": 2.49}, "valence_band_from_the_vacuum_eV": {"HSE06": -6.38, "screened hybrid": -6.66, "r²SCAN+rVV10": -6.16, "rev-vdW-DF2": -6.16, "r²SCAN+rVV10 with spin–orbit coupling": -6.12}, "static_screening_length_in_r²SCAN+rVV10_Å": 42.2, "formation_energy_eV_per_formula_unit": {"HSE06": -2.92, "r²SCAN+rVV10": -2.78, "rev-vdW-DF2": -2.68}}, "formation_energy_when_neutral_eV": {"from fcc Ir and bcc Mo": {"HSE06": 4.28, "r²SCAN+rVV10": 4.37, "rev-vdW-DF2": 4.26}, "on the two limits": "They are lower bounds, since a guest's own compounds with the host's elements may form first, which can raise them by several eV.", "Mo-rich, with Ir from fcc Ir": {"HSE06": 4.28, "r²SCAN+rVV10": 4.37, "rev-vdW-DF2": 4.26}, "S-rich, with Ir from fcc Ir": {"HSE06": 1.36, "r²SCAN+rVV10": 1.6, "rev-vdW-DF2": 1.59}}, "charge_with_the_Fermi_level_at_mid_gap": {"HSE06": "+1 or 0", "screened hybrid": "+1 or 0", "r²SCAN+rVV10": "0", "rev-vdW-DF2": "0"}, "charges_stable_within_the_gap": {"HSE06": [1, 0, -1], "screened hybrid": [2, 1, 0, -1]}, "charge_transition_levels": [{"transition": "(+2/+1)", "from_the_vacuum_eV": {"HSE06": -6.52, "screened hybrid": -6.47, "r²SCAN+rVV10": -6.48, "rev-vdW-DF2": -6.57, "r²SCAN+rVV10 with spin–orbit coupling": -6.49}, "above_the_valence_band_eV": {"HSE06": -0.15, "screened hybrid": 0.19, "r²SCAN+rVV10": -0.32, "rev-vdW-DF2": -0.41, "r²SCAN+rVV10 with spin–orbit coupling": -0.36}, "below_the_conduction_band_eV": {"HSE06": 2.37, "screened hybrid": 2.56, "r²SCAN+rVV10": 2.09, "rev-vdW-DF2": 2.14, "r²SCAN+rVV10 with spin–orbit coupling": 2.09}}, {"transition": "(+1/0)", "from_the_vacuum_eV": {"HSE06": -5.35, "screened hybrid": -5.35, "r²SCAN+rVV10": -5.41, "rev-vdW-DF2": -5.4, "r²SCAN+rVV10 with spin–orbit coupling": -5.44}, "above_the_valence_band_eV": {"HSE06": 1.02, "screened hybrid": 1.3, "r²SCAN+rVV10": 0.75, "rev-vdW-DF2": 0.76, "r²SCAN+rVV10 with spin–orbit coupling": 0.69}, "below_the_conduction_band_eV": {"HSE06": 1.2, "screened hybrid": 1.45, "r²SCAN+rVV10": 1.01, "rev-vdW-DF2": 0.97, "r²SCAN+rVV10 with spin–orbit coupling": 1.04}}, {"transition": "(0/-1)", "from_the_vacuum_eV": {"HSE06": -4.62, "screened hybrid": -4.66, "r²SCAN+rVV10": -4.71, "rev-vdW-DF2": -4.77, "r²SCAN+rVV10 with spin–orbit coupling": -4.68}, "above_the_valence_band_eV": {"HSE06": 1.76, "screened hybrid": 2.0, "r²SCAN+rVV10": 1.45, "rev-vdW-DF2": 1.39, "r²SCAN+rVV10 with spin–orbit coupling": 1.44}, "below_the_conduction_band_eV": {"HSE06": 0.46, "screened hybrid": 0.75, "r²SCAN+rVV10": 0.32, "rev-vdW-DF2": 0.34, "r²SCAN+rVV10 with spin–orbit coupling": 0.29}}], "agreement_of_the_methods": "HSE06, r²SCAN+rVV10 and rev-vdW-DF2 agree on the sign of the formation energy from the elements, and span 0.11 eV, or 3% of the largest. HSE06, screened hybrid, r²SCAN+rVV10 and rev-vdW-DF2 agree on its charge at mid-gap, though a level lies close to there. From the vacuum, the 4 functionals' (+2/+1) levels span 0.10 eV, or 5% of HSE06's gap. From the vacuum, the 4 functionals' (+1/0) levels span 0.06 eV, or 3% of HSE06's gap. From the vacuum, the 4 functionals' (0/-1) levels span 0.15 eV, or 7% of HSE06's gap.", "states": [{"charge": 2, "method": "HSE06", "net_spin_μB": 1, "structure": "One Ir lies 0.18 Å sideways from a site of Mo, with 6 S at 2.34 (×2) and 2.39 (×4) Å and 6 Mo at 3.03 (×2), 3.14 (×2) and 3.38 (×2) Å.", "largest_moments_μB": ["Mo 0.38", "Mo 0.38", "Ir 0.12"], "Bader_charges_e": ["Ir +0.33"], "one_electron_levels_in_the_gap_eV": {"HSE06": ["0.15: up, filled, 56% on Mo, 34% on S, 10% on Ir", "1.45: up, empty, 54% on Mo, 31% on S, 15% on Ir", "1.61: up, empty, 45% on Mo, 39% on S, 16% on Ir", "1.95: up, empty, 62% on S, 30% on Ir, 8% on Mo", "1.34: down, empty, 56% on Mo, 33% on S, 11% on Ir", "1.47: down, empty, 56% on Mo, 29% on S, 15% on Ir", "1.70: down, empty, 41% on Mo, 41% on S, 18% on Ir", "2.01: down, empty, 62% on S, 29% on Ir, 8% on Mo"], "r²SCAN+rVV10 with spin–orbit coupling": ["0.21: filled", "0.80: empty", "0.85 (×2): empty", "1.09: empty", "1.16: empty", "1.33: empty", "1.38: empty", "1.55: empty"]}, "charge_correction_eV": 3.03, "nearest_atoms": ["Ir 0.00 0.00 0.00", "S 0.19 1.85 1.50", "S 1.70 -0.76 1.50", "S 0.19 1.85 -1.50", "S 1.70 -0.76 -1.50", "S -1.50 -0.87 -1.57", "S -1.50 -0.87 1.57", "Mo -3.02 0.06 0.00", "Mo -1.46 -2.65 0.00", "Mo -1.41 2.81 0.00", "Mo 1.73 -2.63 0.00", "Mo 3.37 0.13 0.00", "Mo 1.80 2.86 0.00"]}, {"charge": 1, "method": "HSE06", "net_spin_μB": 0, "structure": "One Ir lies 0.30 Å sideways from a site of Mo, with 6 S at 2.32 (×2) and 2.39 (×4) Å and 6 Mo at 2.95 (×2), 3.13 (×2) and 3.50 (×2) Å.", "Bader_charges_e": ["Ir +0.34"], "one_electron_levels_in_the_gap_eV": {"HSE06": ["0.46: filled, 61% on Mo, 32% on S, 7% on Ir", "1.64: empty, 55% on Mo, 30% on S, 15% on Ir", "1.97: empty, 49% on Mo, 38% on S, 13% on Ir", "2.11: empty, 63% on S, 28% on Ir, 9% on Mo"], "r²SCAN+rVV10 with spin–orbit coupling": ["0.51 (×2): filled", "1.04 (×2): empty", "1.41 (×2): empty", "1.48 (×2): empty"]}, "charge_correction_eV": 0.77, "nearest_atoms": ["Ir 0.00 0.00 0.00", "S 0.33 1.86 -1.47", "S 1.77 -0.65 1.47", "S 1.77 -0.64 -1.47", "S 0.33 1.85 1.47", "S -1.45 -0.84 1.59", "S -1.46 -0.84 -1.59", "Mo -2.94 0.10 0.00", "Mo -1.38 -2.60 0.00", "Mo -1.29 2.85 0.00", "Mo 1.82 -2.54 0.00", "Mo 3.50 0.25 0.00", "Mo 1.96 2.90 0.00"], "next_states_found": [{"higher_by_eV": {"HSE06": 0.18}, "net_spin_μB": 2, "structure": "One Ir lies 0.17 Å sideways from a site of Mo, with 6 S at 2.36 (×4) and 2.39 (×2) Å and 6 Mo at 3.02 (×2), 3.24 (×2) and 3.34 (×2) Å."}, {"higher_by_eV": {"HSE06": 0.21}, "net_spin_μB": 0, "structure": "One Ir lies 0.18 Å sideways from a site of Mo, with 6 S at 2.36 (×4) and 2.39 (×2) Å and 6 Mo at 3.02 (×2), 3.23 (×2) and 3.35 (×2) Å. Its moments are opposed (a broken-symmetry state), so this isn't a true gap between multiplets."}]}, {"charge": 0, "method": "HSE06", "net_spin_μB": 1, "structure": "One Ir lies 0.30 Å sideways from a site of Mo, with 6 S at 2.33 (×2), 2.36 (×2) and 2.39 (×2) Å and 6 Mo at 2.91, 3.04, 3.06, 3.30, 3.46 and 3.51 Å.", "largest_moments_μB": ["Mo 0.49", "Ir 0.17", "Mo 0.07", "S 0.05", "S 0.05"], "Bader_charges_e": ["Ir +0.39"], "one_electron_levels_in_the_gap_eV": {"HSE06": ["0.66: up, filled, 57% on Mo, 33% on S, 10% on Ir", "1.00: up, filled, 54% on Mo, 31% on S, 14% on Ir", "2.10: up, empty, 58% on Mo, 32% on S, 10% on Ir", "0.68: down, filled, 58% on Mo, 32% on S, 10% on Ir", "1.95: down, empty, 58% on Mo, 29% on S, 13% on Ir", "2.18: down, empty, 63% on Mo, 29% on S, 7% on Ir"], "r²SCAN+rVV10 with spin–orbit coupling": ["0.71 (×2): filled", "0.97: filled", "1.35: empty", "1.55: empty", "1.65: empty"]}, "nearest_atoms": ["Ir 0.00 0.00 0.00", "S 0.22 1.90 1.44", "S 0.21 1.90 -1.44", "S 1.74 -0.60 1.48", "S 1.74 -0.60 -1.48", "S -1.52 -0.76 1.59", "S -1.52 -0.75 -1.59", "Mo -1.44 -2.53 0.00", "Mo -3.03 0.20 0.00", "Mo 1.77 -2.49 0.00", "Mo -1.40 2.99 0.00", "Mo 1.86 2.98 0.00", "Mo 3.44 0.31 0.00"], "next_states_found": [{"higher_by_eV": {"HSE06": 0.14}, "net_spin_μB": 1, "structure": "One Ir lies 0.27 Å along the normal and 0.42 Å sideways from a site of Mo, with 5 S at 2.28, 2.31 (×2), 2.37 and 2.40 Å and 5 Mo at 2.84, 2.91, 3.03, 3.40 and 3.44 Å. From it, that site's other neighbours are 1 S at 3.28 Å."}, {"higher_by_eV": {"HSE06": 0.31}, "net_spin_μB": 3, "structure": "One Ir lies 0.12 Å along the normal and 0.31 Å sideways from a site of Mo, with 6 S at 2.31 (×2), 2.36 (×2), 2.41 and 2.80 Å and 6 Mo at 2.92 (×2), 3.23 (×2) and 3.47 (×2) Å."}]}, {"charge": -1, "method": "HSE06", "net_spin_μB": 0, "structure": "One Ir lies 0.26 Å along the normal and 0.52 Å sideways from a site of Mo, with 5 S at 2.29 (×2), 2.32, 2.36 and 2.38 Å and 5 Mo at 2.77, 2.88, 2.97, 3.45 and 3.52 Å. From it, that site's other neighbours are 1 S at 3.30 Å.", "Bader_charges_e": ["Ir +0.31"], "one_electron_levels_in_the_gap_eV": {"HSE06": ["0.68: filled, 71% on S, 16% on Mo, 13% on Ir", "0.86: filled, 58% on Mo, 35% on S, 7% on Ir", "2.06: empty, 63% on Mo, 28% on S, 9% on Ir"], "r²SCAN+rVV10 with spin–orbit coupling": ["0.63 (×2): filled", "0.86 (×2): filled", "1.51 (×2): empty"]}, "charge_correction_eV": 0.76, "nearest_atoms": ["Ir 0.00 0.00 -0.29", "S -0.60 1.59 1.35", "S -2.02 -0.79 -1.28", "S 1.33 -1.09 -1.79", "S 1.19 -0.94 1.42", "S -0.58 1.81 -1.63", "S -2.35 -1.00 1.80", "Mo 2.76 -0.09 -0.13", "Mo 1.02 2.68 -0.09", "Mo 1.14 -2.74 -0.06", "Mo -2.14 -2.68 0.14", "Mo -2.21 2.72 -0.01", "Mo -3.77 0.02 0.14", "S 2.66 1.80 -1.63", "S 2.63 1.75 1.44"], "next_states_found": [{"higher_by_eV": {"HSE06": 0.17}, "net_spin_μB": 0, "structure": "One Ir lies 0.34 Å sideways from a site of Mo, with 6 S at 2.34 (×4) and 2.40 (×2) Å and 6 Mo at 2.89 (×2), 3.33 (×2) and 3.49 (×2) Å."}, {"higher_by_eV": {"HSE06": 0.18}, "net_spin_μB": 0, "structure": "One Ir lies 0.27 Å along the normal and 0.54 Å sideways from a site of Mo, with 5 S at 2.29 (×2), 2.34 (×2) and 2.40 Å and 4 Mo at 2.78 (×2) and 3.27 (×2) Å. From it, that site's other neighbours are 1 S at 3.34 Å. Its moments are opposed (a broken-symmetry state), so this isn't a true gap between multiplets."}]}], "lowest_neutral_shapes_of_the_search": [{"method": "r²SCAN+rVV10, roughly, in the small cell", "above_the_lowest_eV": 0.0, "net_spin_μB": 1, "structure": "One Ir lies 0.28 Å sideways from a site of Mo, with 6 S at 2.34 (×2), 2.38 (×2) and 2.41 (×2) Å and 6 Mo at 2.94, 3.08 (×2), 3.33, 3.45 and 3.51 Å."}, {"method": "r²SCAN+rVV10, roughly, in the small cell", "above_the_lowest_eV": 0.06, "net_spin_μB": 1, "structure": "One Ir lies 0.28 Å along the normal and 0.42 Å sideways from a site of Mo, with 5 S at 2.28, 2.32 (×2), 2.37 and 2.41 Å and 5 Mo at 2.85, 2.93, 3.06, 3.40 and 3.47 Å. From it, that site's other neighbours are 1 S at 3.28 Å."}, {"method": "r²SCAN+rVV10, roughly, in the small cell", "above_the_lowest_eV": 0.11, "net_spin_μB": 1, "structure": "One Ir lies 0.11 Å along the normal and 0.38 Å sideways from a site of Mo, with 6 S at 2.30 (×2), 2.36, 2.40, 2.43 and 2.81 Å and 5 Mo at 2.87, 2.97, 3.04, 3.29 and 3.52 Å."}, {"method": "r²SCAN+rVV10, roughly, in the small cell", "above_the_lowest_eV": 0.26, "net_spin_μB": 3, "structure": "One Ir lies on a site of Mo, with 6 S at 2.39 Å and 6 Mo at 3.21 (×2) and 3.23 (×4) Å."}], "run_times": ["r²SCAN+rVV10 single point in our DFT code (48 atoms): 16 s on 4 vCPUs (AMD EPYC).", "r²SCAN+rVV10 rough relaxations of the search, up to eight in turn, in our DFT code, 18 runs (48 atoms): 29 to 2,140 s each on 4 vCPUs (AMD EPYC, Intel Xeon).", "relaxations with a learned potential, and not DFT (48 atoms): 7 s on one shared H100.", "relaxations with the learned potential PET-MAD, and not DFT (48 atoms): 148 s on 16 vCPUs (AMD EPYC).", "r²SCAN+rVV10 single point in our DFT code, 7 runs (108 atoms): 28 to 170 s each on 16 vCPUs (AMD EPYC, Intel Xeon).", "r²SCAN+rVV10 relaxation in our DFT code, 16 runs (108 atoms): 41 to 262 s each on 16 vCPUs (AMD EPYC, Intel Xeon).", "HSE06 single point in our DFT code (108 atoms): 13 s on one H200.", "HSE06 relaxation in our DFT code, 17 runs (108 atoms): 11 to 21 s each on one H200.", "HSE06 relaxation in our DFT code (108 atoms): 27 s on one H100.", "HSE06 relaxation in our DFT code, 2 runs (108 atoms): 130 to 612 s each on 16 vCPUs (AMD EPYC, Intel Xeon).", "HSE06 search for a lower electronic state in our DFT code, 4 runs (108 atoms): 26 to 43 s each on one H200.", "r²SCAN+rVV10 search for a lower electronic state in our DFT code, 6 runs (108 atoms): 342 to 897 s each on 16 vCPUs (Intel Xeon).", "screened hybrid single point in our DFT code (108 atoms): 24 s on one H200.", "screened hybrid single point with a search for a lower electronic state in our DFT code, 4 runs (108 atoms): 43 to 114 s each on one H200.", "rev-vdW-DF2 single point in our DFT code (108 atoms): 21 s on 16 vCPUs (AMD EPYC).", "rev-vdW-DF2 relaxation with a search for a lower electronic state in our DFT code, 5 runs (108 atoms): 56 to 445 s each on 16 vCPUs (AMD EPYC, Intel Xeon).", "r²SCAN+rVV10 spin–orbit single point in our DFT code (108 atoms): 11 s on one H200.", "r²SCAN+rVV10 spin–orbit single point with a search for a lower electronic state in our DFT code, 4 runs (108 atoms): 17 to 37 s each on one H200.", "HSE06 search for a lower electronic state in our DFT code (108 atoms): 831 s on 32 vCPUs (AMD EPYC).", "screened hybrid single point with a search for a lower electronic state in our DFT code (108 atoms): 3,091 s on 32 vCPUs (Intel Xeon).", "r²SCAN+rVV10 spin–orbit single point with a search for a lower electronic state in our DFT code (108 atoms): 817 s on 32 vCPUs (Intel Xeon)."]}